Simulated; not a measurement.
{"formula": "TaB2", "space_group": "P6/mmm", "property": "relaxed structure and ground state", "method": {"name": "optB88-vdW", "program": "VASP 6.6.1", "in_general": "The crystal is relaxed with density functional theory in VASP, a plane-wave PAW code, using optB88-vdW, a nonlocal van der Waals functional, with spin. DFT starts from a learned potential's guess (PET-MAD or PET-OMat) where that lies near the starting structure, and from the starting structure too where the guess goes far. A few collinear magnetic orders are tried wherever a moment survives, and the relaxation keeps the starting symmetry unless such an order lowers it. All this is at 0 K, for perfectly ordered crystals, without zero-point energy, spin–orbit coupling or a Hubbard U. VASP gives the energies, forces and stresses, and our own optimiser moves the atoms and the cell, with the stress corrected for the finite cutoff."}, "structure": {"cell": {"a": 3.094, "c": 3.351}, "sites": [["Ta", "1a", 0, 0, 0], ["B", "2d", "1/3", "2/3", 0.5]], "relaxed_in": "optB88-vdW", "starting_structure": "a measured one from the Crystallography Open Database", "before_relaxation": {"space_group": "P6/mmm", "cell": {"a": 3.098, "c": 3.24}, "sites": [["Ta", "1a", 0, 0, 0], ["B", "2d", "1/3", "2/3", 0.5]]}}, "values": {"volume_Å3_per_atom": 9.26, "density_g_per_cm3": 12.11, "formation_energy_eV_per_atom": -0.599, "band_gap_eV": 0.0, "magnetic_order": "none"}, "measured": ["Measured at an unlisted temperature: a = 3.098 Å and c = 3.240 Å (Rieger et al., Monatshefte für Chemie - Chemical Monthly, 1965; COD 1510838). The relaxed volume is 3.2% larger."], "notes_on_the_results": {"notes": ["Relaxed TaB₂: space group P6/mmm, 3 atoms in the primitive cell, 9.26 Å³ per atom, 12.11 g/cm³", "Neighbours: Ta has 12 B at 2.45 Å and 8 Ta (6 at 3.09 and 2 at 3.35 Å). B has 3 B at 1.79 Å and 6 Ta at 2.45 Å.", "Formation energy: −0.599 eV per atom, from bcc Ta (space group Im-3m) and α-rhombohedral B (space group R-3m).", "Magnetism: no moments. No lower state came from starting with parallel spins.", "Band gap (optB88-vdW): none, so it is a metal. The density of states at the Fermi level, averaged over about 0.1 eV, is 0.34 per eV per atom."]}, "run_times": {"this_calculation": ["VASP, optB88-vdW single point, 3 runs (3 atoms, light settings): from 13 s (6×6×6 k-mesh, spin-polarised) to 19 s (10×10×10 k-mesh, spin-polarised) on 16 vCPUs (AMD EPYC), summing to 48 s.", "The learned potential PET-OMat, finite-difference Hessian to precondition DFT's relaxation, 2 runs (3 atoms): 9 to 14 s each on 4 vCPUs (AMD EPYC).", "VASP, optB88-vdW relaxation, 2 runs (3 atoms, 3 steps): 33 s (900 k-points) and 66 s (4,624 k-points) on 16 vCPUs.", "VASP, optB88-vdW single point with band energies (3 atoms, 2,028 k-points, bands at 317 k-points): 28 s on 16 vCPUs (Intel Xeon).", "Together these used 48 vCPU-minutes."]}}